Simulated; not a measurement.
{"kind": "a ferroelectric domain wall's energy and its barrier to moving", "material": "AlP", "phase": "wurtzite (P6₃mc), whose non-polar parent has flat hexagonal layers. That phase is assumed, and needn't be the stable one, nor switch in practice", "condition": "a bulk crystal strained across its polar axis, by +3% in both directions, with c relaxed, as in a film", "wall": "180° wall on (10-10), the zigzag inversion boundary IDB*", "method": "Plane-wave PAW DFT at 0 K, with no applied field and no zero-point energy, in our DFT code, whose builds are named with the runs below. The main method is r²SCAN+rVV10, on whose forces the structures were relaxed. The periodic cell has 36 sites and two walls, and is 31 Å long. Its first two vectors are the single domain's, and its third was free, under that domain's own stress, so that the energies are enthalpies. The two domains were joined at a plane and relaxed, from 3 starts. The learned potential PET-MAD then relaxed 15 shaken or shifted copies of one wall, and found no other low form that passed our tests. The step is a climbing elastic band of 7 images, on which one wall moves by 3.44 Å to its next like place, everywhere at once. PET-MAD relaxed 4 starting paths, and DFT 1 of them, with steps that the potential proposed. All that was done again in r²SCAN and PBEsol, each from its own relaxed crystal. The values in LDA and HSE06 are single points on the main method's structures, stretched to each one's own lattice, which tend to agree better than separate relaxations would. Our DFT code's energies are on a 3×5×1 k-mesh through Γ, where the relaxations had it shifted, at a cutoff of 300 eV. Its search for lower electronic states was on for each of those points, which were closed shells, without spin. A real wall moves far more easily, by small nuclei and with the help of heat.", "numerical_checks": "In a few early wurtzites and PbTiO₃, VASP's wall energies and barriers on the same structures lay within 3% of these. In 19 walls a search three times as wide changed no energy by over 0.1%, and lowered no barrier by over 3.4 mJ/m² (7%). In short cells of 17 wurtzites and PbTiO₃ the RPA's wall energies lay 3 to 14% over r²SCAN's, and its barriers within 9%. In AgI, CuI and CuBr its energies were 25 to 290% higher, and its barriers up to 41%. In nine fluorites its energies lay within 3%, but for the Pbca wall's, which were about 10 mJ/m² (35 to 71%) lower, and its barriers were up to 54% higher. In longer cells GaN's values moved by under 1%, and the energy and barrier of PbTiO₃'s 90° wall by 1.5 and 11%.", "series": ["The 180° wall on (10-10), the zigzag inversion boundary IDB*, in bulk AlP that is strained across its polar axis, changing the biaxial strain"], "lab_check": "No measured barrier or binding energy was found, nor any directly measured wall energy, so those are unchecked. The main method met five of six marks on walls' structure and gap, which were set beforehand. At GaN's (10-10) wall one domain's Ga layers lie 7.5 pm along c from the other's N layers, against a measured 8 ± 1 (7% less), and the wall expands by 4.7 pm, against 0 ± 4, which is the miss (1.7% of the planes' spacing; Labat et al., doi:10.1021/acsnano.5b03857). That plane is lower than (11-20), as is seen. The gap there is unchanged within 0.4%, where luminescence suggests a fall of 0.55% (arXiv:1607.04036). That met its mark only barely, so small changes of a gap shouldn't be trusted. In GaN with 31% Sc, the steps between facing columns are 2% larger for the metals, and 15% smaller for N, than those imaged in a film that its authors modelled at that share (arXiv:2312.08645).", "wall_energy_mJ_per_m2": {"r²SCAN+rVV10": 170.2, "r²SCAN": 161.0, "PBEsol": 155.4, "LDA": 165.2, "HSE06": 160.3}, "barrier_to_one_step_mJ_per_m2": {"r²SCAN+rVV10": 387.7, "r²SCAN": 390.4, "PBEsol": 349.0, "LDA": 358.8, "HSE06": 387.0}, "agreement": "The methods agree on the sign of the wall's energy, and span 9% of the largest value. The methods agree on the sign of the barrier, and span 11% of the largest value.", "frame": "The wall lies in the xy plane, with the domain A above it and B below, and a step moves it upwards, so that B grows. From the non-polar parent, A's cations are shifted against its anions towards +x, and B's towards −x, and at a 90° wall both towards +z as well. A row is a line of atoms along x.", "in_r²SCAN+rVV10": {"single_domain": {"lattice_Å": {"a": 3.975, "c": 6.258}, "tensile_stress_GPa": {"a": 5.6, "c": 0.0}, "change_of_polarisation_as_the_wall_passes_by_Berry_phases_µC_per_cm2": 173.4}, "expansion_across_the_wall_pm": 6, "offset_of_A's_cation_lattice_from_B's_along_x_and_y_pm": [100, 0], "rows_across_the_wall": {"columns": "element, height above the wall (Å), shift along x (Å) from the middle of its three anions in the basal plane and the two along c", "rows": ["Al -5.7 -0.746", "Al -4.6 -0.750", "Al -2.3 -0.742", "Al -1.1 -0.657", "Al 1.1 0.657", "Al 2.3 0.742", "Al 4.6 0.750", "Al 5.7 0.745", "Al 8.0 0.746"]}, "bonds_and_charges": {"about": "An ion's neighbours are the counter-ions within 1.27 times the mean of its three shortest bonds.", "in_a_domain": {"Al": {"ions_by_number_of_neighbours": {"4": 2}, "shortest_mean_longest_bond_Å": [2.383, 2.406, 2.414], "least_and_most_Bader_charge": [2.19, 2.19]}, "P": {"least_and_most_Bader_charge": [-2.19, -2.19]}}, "within_2.9_Å_of_the_wall": {"Al": {"ions_by_number_of_neighbours": {"4": 4}, "shortest_mean_longest_bond_Å": [2.375, 2.402, 2.428], "least_and_most_Bader_charge": [2.19, 2.2]}, "P": {"least_and_most_Bader_charge": [-2.2, -2.19]}}, "the_same_at_the_top_of_the_step": {"Al": {"ions_by_number_of_neighbours": {"3": 1, "4": 2}, "shortest_mean_longest_bond_Å": [2.365, 2.388, 2.427], "least_and_most_Bader_charge": [2.11, 2.21]}, "P": {"least_and_most_Bader_charge": [-2.23, -2.11]}}}, "step": {"wall's_area_in_the_cell_Å2": 24.9, "images'_energies_meV": [0, 96, 446, 602, 279, 602, 436, 85, 0], "share_of_the_step's_dipole_by_formal_charges": [0.0, 0.05, 0.16, 0.27, 0.5, 0.73, 0.84, 0.95, 1.0], "furthest_move": "Al, by 0.98 Å", "order": "The cell's 2 moving rows go one after another.", "field_that_would_tilt_every_image_below_the_start_to_first_order_MV_per_cm": 29.0}}, "in_r²SCAN": {"lattice_Å": {"a": 3.982, "c": 6.269}, "tensile_stress_GPa": {"a": 5.6, "c": 0.0}, "change_of_polarisation_as_the_wall_passes_by_Berry_phases_µC_per_cm2": 172.9}, "in_PBEsol": {"lattice_Å": {"a": 3.976, "c": 6.243}, "tensile_stress_GPa": {"a": 5.2, "c": 0.0}, "change_of_polarisation_as_the_wall_passes_by_Berry_phases_µC_per_cm2": 172.6}, "band_edges": {"about": "On the k-mesh, with the potentials lined up in the middles of the domains.", "r²SCAN+rVV10": {"gap_of_a_single_domain_eV": 2.024, "gap_of_the_cell_with_walls_eV": 1.934, "shifts_of_its_valence_and_conduction_edges_eV": [0.07, -0.02]}, "HSE06": {"gap_of_a_single_domain_eV": 2.443, "gap_of_the_cell_with_walls_eV": 2.348, "shifts_of_its_valence_and_conduction_edges_eV": [0.07, -0.03]}}, "structure_in_r²SCAN+rVV10": {"about": "The atoms within 5.5 Å of the plane where the domains were joined, in Å.", "cell": [[6.258, 0.0, 0.0], [0.0, 3.975, 0.0], [0.0, 1.989, 31.119]], "atoms": ["Al 2.528 0.000 -4.626", "P 0.146 0.000 -4.606", "Al -0.597 0.000 -2.305", "P 3.286 0.000 -2.335", "Al 2.522 1.988 -1.221", "P 0.133 1.987 -1.176", "Al 0.410 1.987 1.235", "P 2.799 1.987 1.190", "Al 3.528 3.975 2.320", "P -0.355 3.975 2.349", "Al 0.403 3.975 4.640", "P 2.784 3.975 4.621"]}, "run_times": ["r²SCAN+rVV10 relaxation of the unit cell in our DFT code, with starts or steps proposed by the learned potential PET-MAD, and its Berry phases, 2 runs (4 atoms): 19 to 37 s each on 8 vCPUs (AMD EPYC, Intel Xeon).", "r²SCAN+rVV10 relaxations and elastic bands of a clean wall in our DFT code, with starts or steps proposed by the learned potential PET-MAD (36 atoms): 347 s on 16 vCPUs (Intel Xeon).", "r²SCAN+rVV10 single points in our DFT code, with a search for lower electronic states (36 atoms): 37 s on 16 vCPUs (Intel Xeon).", "LDA relaxation of the unit cell in our DFT code, with starts or steps proposed by the learned potential PET-MAD, and its Berry phases, 2 runs (4 atoms): 44 to 110 s each on 8 vCPUs (Intel Xeon).", "LDA single points in our DFT code, with a search for lower electronic states (36 atoms): 55 s on 16 vCPUs (Intel Xeon).", "HSE06 relaxation of the unit cell in our DFT code, with starts or steps proposed by the learned potential PET-MAD, 2 runs (4 atoms): 43 to 102 s each on 8 vCPUs (Intel Xeon).", "HSE06 single points in our DFT code, with a search for lower electronic states (36 atoms): 124 s on 16 vCPUs (AMD EPYC).", "r²SCAN relaxation of the unit cell in our DFT code, with starts or steps proposed by the learned potential PET-MAD, and its Berry phases, 2 runs (4 atoms): 16 to 29 s each on 8 vCPUs (AMD EPYC).", "r²SCAN relaxations and elastic bands of a clean wall in our DFT code, with starts or steps proposed by the learned potential PET-MAD (36 atoms): 342 s on 16 vCPUs (Intel Xeon).", "r²SCAN single points in our DFT code, with a search for lower electronic states (36 atoms): 17 s on 16 vCPUs (AMD EPYC).", "PBEsol relaxation of the unit cell in our DFT code, with starts or steps proposed by the learned potential PET-MAD, and its Berry phases, 2 runs (4 atoms): 33 to 37 s each on 8 vCPUs (Intel Xeon).", "PBEsol relaxations and elastic bands of a clean wall in our DFT code, with starts or steps proposed by the learned potential PET-MAD (36 atoms): 261 s on 16 vCPUs (Intel Xeon).", "PBEsol single points in our DFT code, with a search for lower electronic states (36 atoms): 23 s on 16 vCPUs (Intel Xeon)."]}